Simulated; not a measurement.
{"formula": "Ba3Ag2Ga4", "space_group": "C2/m", "property": "plasma frequency and Fermi velocity", "method": {"name": "r²SCAN", "program": "The DFT code and BoltzTraP2 26.3.1", "known_error": "In our tests on 28 metals, its plasma frequencies missed the measured ones by 13% in the median and were mostly too high, most of all in the magnets Fe and FeSn, at 1.7 and 2.6 times the measured."}, "notes": ["BoltzTraP2 interpolated the bands from 1643 irreducible k-points. The sums over the Fermi surface are at 300 K, without spin–orbit coupling. The plasma frequency is Drude's, unscreened. All electrons are taken to have one mean free path λ, which isn't calculated. Correlations that make electrons heavier are left out.", "These are the figures of the magnetic order that is given, and can change much with that order."], "caution": "The crystal's structure or ground state is in some doubt; see the notes after the results.", "structure": {"cell": {"a": 12.305, "b": 4.455, "c": 9.624, "beta": 99.08}, "sites": [["Ba", "2a", 0, 0, 0], ["Ba", "4i", 0.3887, 0, 0.6101], ["Ag", "4i", 0.3148, 0, 0.2028], ["Ga", "4i", 0.1161, 0, 0.6755], ["Ga", "4i", 0.2805, 0, 0.9189]], "relaxed_in": "r²SCAN", "starting_structure": "a calculated one from the Alexandria database"}, "values": {"plasma_frequency_eV": 2.59, "rms_fermi_velocity_1e5_m_per_s": 3.89, "resistivity_times_mean_free_path_1e-16_ohm_m2": 31.9, "lowest_plasma_frequency_eV": 1.13, "highest_plasma_frequency_eV": 3.56, "resistivity_times_mean_free_path_along_best_axis_1e-16_ohm_m2": 17.9, "resistivity_times_mean_free_path_along_worst_axis_1e-16_ohm_m2": 118}, "ground_state": {"method": "r²SCAN", "program": "dft", "energy_above_hull_meV_per_atom": 115, "magnetic_order": "antiferromagnetic"}, "notes_on_the_results": {"notes": ["The plasma frequency is 3.56 eV along b, 2.49 at 18° from [101] and 1.13 at 4° from [10−1], with a root mean square of 2.59. On their own k-mesh, these sums have 0.49 states per eV and atom at the Fermi level.", "The resistivity times λ is 17.9 × 10⁻¹⁶ Ω m² along b, 33.8 at 17° from [101] and 118 at 3° from [10−1], with a harmonic mean of 31.9.", "The remaining notes are on the crystal's structure and ground state.", "Only some starts reach its moments, and DFT often gives such a metal moments that the real one lacks, so this one's may not be real."]}, "run_times": {"this_property": ["r²SCAN single point with band energies, 8 runs (9 atoms, 384 k-points, spin-polarised): from 65 s (bands at 104 k-points) to 3.4 min (bands at 821 k-points) on 16 vCPUs (Intel Xeon), summing to 15 min.", "BoltzTraP2, band interpolation and Boltzmann transport, 4 runs (9 atoms, 12 bands): from 3 s (104 irreducible k-points) to 13 s (1,643 irreducible k-points) on 4 vCPUs (AMD EPYC), summing to 25 s.", "Together these used 4.0 vCPU-hours."]}}